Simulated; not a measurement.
{"material": "amorphous SiO₂/largely crystalline HfO₂ with an oxide layer of 50% Ac and 50% P", "family": "dipole layers between amorphous silica and largely crystalline hafnia", "design": {"dopant": "P", "codopant": "Ac", "share": 50}, "added_cations_1e14_per_cm2": {"Ac": 3.63, "P": 3.63}, "method": "Learned potentials made this structure. NEP89 quenched the two films, and PET-MAD relaxed them, and then, with every mass set to 25 u, melted the middle of the stack at 5000 K, held it at 3200 K for 4.5 ps, cooled it to 1400 K in 9 ps and then to 100 K, and relaxed it. r²SCAN at 500 eV (PAW, Γ point, dipole correction) then relaxed it for up to 12 steps, towards 0.12 eV/Å. Atoms tagged 0 stayed where the potentials put them, and those tagged 2 moved as one body. The undoped stacks' and crystalline oxides' values were calculated beforehand in the DFT code, with the same PAW files. A threshold shift is the vacuum step of a blank, which is the same stack with a layer of HfO₂, less this stack's. In trials with P alone, no chain of bonds joined the silica to the hafnia in 3 of 16 cells. The shift of such a cell is that of two separate faces with the oxide between them, and not of a bonded gate stack.", "check_against_measurements": "This method missed its check: for six elements, differences between mean shifts were 0.32 V off, where 0.25 was allowed and predicting no change gives 0.44. That supports a large change's direction, and not its size. The other quantities are unchecked. No measured shift was compared for Ac. No measured shift was compared for P.", "limits": "There is no silicon channel, gate metal or fixed charge, and the layer was put at the interface by hand. The potentials have no explicit long-range electrostatics. PET-MAD's energies favour large dipoles more than r²SCAN's do, so it probably exaggerates differences between layers. The slab's free faces can set its gap. The melt's height is fixed by an assumed volume for each oxide, which the added thickness mostly repeats.", "note": "This is one small glass. Its step scatters from glass to glass by 0.6 to 1.2 V, depending on the layer, so only the mean of many is a prediction. A state's shares are as the DFT code divides it among the atoms, and another division would give other shares.", "zero_of_the_shifts": "The blank only adds HfO₂ to HfO₂, which should shift nothing, yet its vacuum step lies 0.26 ± 0.05 V from that of the stack with no layer, for an unknown cause. So the zero of these shifts is unsure by about that much, and those from the blank were mostly more negative than the measured ones.", "threshold_shift_of_all_cells_V": {"mean": -0.328, "standard_error": 0.091, "cells": 127, "mean_from_the_stack_with_no_layer": -0.067}, "r2SCAN": {"vacuum_step_hafnia_less_silica_eV": -1.949, "slab_gap_eV": 3.8, "highest_filled_state_shares": {"O": 0.95, "Si": 0.04, "Hf": 0.0, "P": 0.0, "Ac": 0.01}, "lowest_empty_state_shares": {"O": 0.38, "Si": 0.0, "Hf": 0.62, "P": 0.0, "Ac": 0.0}, "threshold_shift_V": 0.429, "largest_force_left_eV_per_angstrom": 0.09, "dopants": {"Ac": {"effective_coordination_number": 4.84, "oxygen_bond_angstrom": 2.464, "share_of_its_oxygens_on_Si": 0.4, "share_of_its_oxygens_on_Hf": 0.2}, "P": {"effective_coordination_number": 3.88, "oxygen_bond_angstrom": 1.537, "share_of_its_oxygens_on_Si": 0.06, "share_of_its_oxygens_on_Hf": 0.44}}, "Si_O_Si_bridges": 45, "oxygens_on_one_Si": 6, "O_O_bonds": 0}, "structure_from_the_learned_potentials": {"cell_angstrom": [10.5, 10.5, 30.0], "elements": "O Si O Si O O O Si O O Si Si O O Si Si O Si O Si O O O O O O Si O O Si Si O Si O O O O O O O O O Si O Si Si Si Si O O O O O O O O Si Si O O O O Si Si O O Si O O O O Si O O Hf O Hf O O O O O O O Hf Hf O Hf O O O O O O O O O O O Hf O Hf O O O Hf Hf O Hf O Hf O O O O Hf O O O O O Hf Hf Hf O Hf O Hf O O O O O Hf Hf O Hf Hf Hf O Hf O Hf O O O P O O O P P O Ac O O O O Ac O Ac O P O Ac O O O", "tags": "100110101110011100010110001110011100100000011001011110001000101100111110121121111111111222122111222222212111222122212121222111112221211222211122111111111111111111111111", "positions_angstrom": [[6.144, 1.698, 12.023], [8.084, 5.656, 6.486], [2.458, 1.23, 7.682], [1.628, 0.806, 11.98], [4.121, 6.362, 9.889], [4.621, 7.228, 5.391], [2.384, 3.102, 9.735], [8.967, 0.831, 7.071], [5.584, 6.29, 12.297], [3.798, 8.045, 11.981], [2.82, 3.49, 11.242], [7.81, 8.662, 6.688], [7.625, 8.585, 8.321], [8.739, 6.962, 10.581], [4.918, 7.099, 11.118], [6.62, 9.213, 9.443], [8.011, 5.58, 8.115], [2.859, 3.557, 5.653], [8.404, 7.239, 6.159], [9.99, 7.894, 11.247], [5.014, 1.647, 7.129], [9.735, 9.401, 10.649], [9.162, 2.351, 11.714], [6.356, 9.006, 6.056], [0.539, 3.223, 7.851], [4.599, 8.04, 7.855], [5.865, 2.893, 10.969], [9.335, 4.48, 10.196], [4.271, 6.814, 15.491], [5.016, 5.669, 5.805], [3.93, 6.607, 8.281], [5.944, 8.076, 10.343], [1.201, 7.394, 9.134], [2.256, 4.823, 11.862], [9.648, 1.973, 6.122], [4.716, 5.544, 7.383], [1.185, 0.574, 10.443], [10.43, 6.488, 8.839], [6.643, 5.344, 5.721], [5.637, 10.237, 8.644], [2.336, 6.854, 8.039], [2.965, 3.714, 7.265], [6.07, 1.26, 8.276], [7.044, 3.953, 11.138], [4.093, 9.366, 12.889], [10.417, 3.417, 6.332], [4.815, 8.59, 6.325], [9.331, 1.384, 13.023], [9.85, 0.458, 8.365], [7.25, 10.222, 10.564], [8.146, 0.24, 12.961], [2.29, 2.245, 12.165], [1.03, 7.378, 10.808], [3.967, 4.629, 5.058], [7.546, 1.38, 7.629], [0.984, 8.976, 8.93], [6.821, 0.246, 12.03], [3.644, 0.997, 6.54], [3.87, 9.921, 6.11], [9.304, 4.615, 6.101], [4.441, 3.53, 11.308], [1.226, 3.705, 5.35], [9.054, 5.846, 9.379], [8.629, 3.904, 11.558], [8.76, 9.914, 6.283], [3.258, 1.998, 5.294], [0.137, 10.178, 9.55], [4.009, 9.097, 14.543], [5.887, 2.288, 9.482], [8.792, 4.761, 12.892], [0.332, 0.639, 12.971], [2.073, 2.758, 8.217], [10.195, 0.764, 16.401], [3.222, 9.14, 23.12], [8.227, 3.732, 19.274], [8.196, 7.964, 21.27], [1.47, 8.026, 23.405], [1.671, 7.894, 21.255], [3.151, 2.2, 19.255], [1.227, 5.632, 19.783], [1.275, 0.098, 20.814], [8.705, 5.524, 20.257], [4.949, 2.208, 21.181], [3.157, 7.578, 19.077], [3.082, 1.064, 20.888], [3.031, 6.534, 20.782], [1.893, 9.632, 17.666], [10.221, 0.113, 24.508], [8.469, 4.21, 24.934], [4.968, 4.21, 24.942], [4.968, 7.405, 20.994], [8.472, 1.405, 24.883], [1.472, 9.464, 24.932], [3.518, 4.618, 20.201], [3.62, 9.919, 19.945], [10.266, 3.188, 19.588], [10.22, 9.14, 23.119], [8.469, 9.462, 24.934], [4.97, 6.653, 24.884], [3.222, 5.36, 24.51], [10.217, 1.363, 22.924], [3.222, 0.11, 24.511], [1.467, 6.654, 24.877], [8.36, 2.634, 21.189], [1.466, 1.406, 24.881], [10.202, 1.468, 20.79], [10.08, 6.253, 18.893], [1.543, 2.58, 21.28], [6.72, 0.111, 24.51], [3.223, 3.89, 23.119], [8.468, 2.775, 23.408], [6.814, 7.637, 19.068], [6.716, 3.891, 23.121], [3.222, 1.364, 22.928], [4.971, 9.461, 24.938], [1.723, 3.692, 19.51], [6.715, 6.614, 22.928], [0.46, 5.631, 14.825], [6.718, 9.142, 23.118], [6.256, 10.01, 19.89], [10.22, 6.613, 22.924], [8.469, 8.026, 23.408], [6.719, 5.359, 24.512], [1.584, 9.073, 19.461], [6.336, 4.773, 19.731], [8.216, 9.102, 19.585], [6.636, 2.31, 19.17], [4.924, 8.623, 19.045], [1.473, 4.212, 24.934], [3.221, 6.614, 22.927], [4.974, 1.404, 24.886], [8.595, 0.144, 20.844], [8.472, 6.652, 24.878], [4.9, 3.392, 19.295], [6.924, 6.474, 20.784], [10.221, 3.888, 23.119], [4.97, 8.023, 23.409], [1.472, 2.775, 23.407], [10.221, 5.36, 24.507], [10.079, 8.242, 19.202], [6.803, 1.189, 20.843], [8.995, 4.884, 17.784], [4.969, 2.773, 23.411], [6.719, 1.365, 22.926], [4.305, 3.672, 17.36], [8.276, 10.228, 17.793], [9.341, 0.814, 17.656], [9.191, 7.274, 15.526], [1.774, 3.669, 17.429], [2.919, 4.203, 15.275], [4.961, 8.148, 15.568], [3.047, 3.334, 16.502], [10.277, 0.622, 18.882], [10.07, 3.614, 15.927], [4.846, 8.805, 16.974], [9.278, 2.232, 14.349], [5.607, 9.824, 12.623], [0.522, 6.614, 17.113], [7.789, 6.828, 13.465], [9.789, 7.84, 12.803], [1.746, 10.301, 15.561], [2.778, 10.302, 12.654], [0.157, 6.935, 15.636], [2.948, 1.863, 16.147], [2.666, 6.085, 13.713], [1.171, 7.955, 15.088], [6.348, 8.19, 15.015], [8.741, 2.243, 17.679]]}, "structure_after_r2SCAN": {"cell_angstrom": [10.5, 10.5, 30.0], "elements": "O Si O Si O O O Si O O Si Si O O Si Si O Si O Si O O O O O O Si O O Si Si O Si O O O O O O O O O Si O Si Si Si Si O O O O O O O O Si Si O O O O Si Si O O Si O O O O Si O O Hf O Hf O O O O O O O Hf Hf O Hf O O O O O O O O O O O Hf O Hf O O O Hf Hf O Hf O Hf O O O O Hf O O O O O Hf Hf Hf O Hf O Hf O O O O O Hf Hf O Hf Hf Hf O Hf O Hf O O O P O O O P P O Ac O O O O Ac O Ac O P O Ac O O O", "tags": "100110101110011100010110001110011100100000011001011110001000101100111110121121111111111222122111222222212111222122212121222111112221211222211122111111111111111111111111", "positions_angstrom": [[6.148, 1.681, 12.021], [8.084, 5.656, 6.486], [2.458, 1.23, 7.682], [1.55, 0.816, 11.976], [4.119, 6.302, 9.862], [4.621, 7.228, 5.391], [2.398, 3.044, 9.731], [8.967, 0.831, 7.071], [5.438, 6.296, 12.315], [3.705, 8.08, 11.803], [2.797, 3.464, 11.238], [7.81, 8.662, 6.688], [7.625, 8.585, 8.321], [8.731, 6.932, 10.594], [4.86, 7.088, 11.08], [6.594, 9.184, 9.43], [8.011, 5.58, 8.115], [2.859, 3.557, 5.653], [8.404, 7.239, 6.159], [9.977, 7.884, 11.248], [5.014, 1.647, 7.129], [9.697, 9.376, 10.619], [9.086, 2.283, 11.642], [6.356, 9.006, 6.056], [0.539, 3.223, 7.851], [4.599, 8.04, 7.855], [5.847, 2.879, 10.976], [9.316, 4.455, 10.193], [4.321, 6.646, 15.432], [5.016, 5.669, 5.805], [3.93, 6.607, 8.281], [5.941, 8.017, 10.309], [1.2, 7.394, 9.14], [2.213, 4.819, 11.772], [9.648, 1.973, 6.122], [4.716, 5.544, 7.383], [1.129, 0.583, 10.44], [10.43, 6.488, 8.839], [6.643, 5.344, 5.721], [5.637, 10.237, 8.644], [2.336, 6.854, 8.039], [2.965, 3.714, 7.265], [6.07, 1.26, 8.276], [7.011, 3.958, 11.143], [3.983, 9.321, 12.805], [10.417, 3.417, 6.332], [4.815, 8.59, 6.325], [9.195, 1.297, 12.945], [9.85, 0.458, 8.365], [7.202, 10.184, 10.554], [8.082, 0.095, 12.894], [2.234, 2.239, 12.17], [1.015, 7.382, 10.808], [3.967, 4.629, 5.058], [7.546, 1.38, 7.629], [0.984, 8.976, 8.93], [6.739, 0.197, 12.009], [3.644, 0.997, 6.54], [3.87, 9.921, 6.11], [9.304, 4.615, 6.101], [4.414, 3.478, 11.328], [1.226, 3.705, 5.35], [9.057, 5.832, 9.386], [8.599, 3.861, 11.547], [8.76, 9.914, 6.283], [3.258, 1.998, 5.294], [0.113, 10.163, 9.546], [3.854, 8.882, 14.414], [5.877, 2.28, 9.484], [8.772, 4.683, 12.906], [0.247, 0.657, 12.965], [2.073, 2.758, 8.217], [9.935, 0.567, 16.196], [2.866, 8.825, 22.913], [7.89, 3.475, 19.084], [7.844, 7.704, 21.06], [1.114, 7.711, 23.199], [1.308, 7.593, 21.076], [2.834, 1.92, 19.047], [0.887, 5.333, 19.675], [0.935, -0.172, 20.638], [8.358, 5.241, 20.134], [4.612, 1.919, 21.002], [2.813, 7.305, 18.888], [2.741, 0.793, 20.677], [2.673, 6.251, 20.57], [1.675, 9.494, 17.591], [9.864, -0.202, 24.302], [8.113, 3.896, 24.728], [4.612, 3.895, 24.735], [4.619, 7.118, 20.825], [8.116, 1.09, 24.676], [1.116, 9.15, 24.725], [3.183, 4.34, 20.004], [3.306, 9.616, 19.86], [9.939, 2.968, 19.412], [9.863, 8.826, 22.912], [8.113, 9.148, 24.727], [4.614, 6.338, 24.678], [2.865, 5.045, 24.304], [9.861, 1.048, 22.717], [2.866, -0.205, 24.304], [1.111, 6.34, 24.67], [8.023, 2.346, 21.0], [1.11, 1.091, 24.674], [9.874, 1.208, 20.564], [9.745, 5.983, 18.794], [1.209, 2.306, 21.074], [6.364, -0.204, 24.304], [2.866, 3.576, 22.913], [8.112, 2.46, 23.202], [6.459, 7.363, 18.869], [6.36, 3.577, 22.914], [2.866, 1.049, 22.722], [4.614, 9.147, 24.731], [1.405, 3.419, 19.278], [6.359, 6.299, 22.722], [0.42, 5.458, 14.739], [6.362, 8.827, 22.912], [5.931, 9.751, 19.67], [9.864, 6.298, 22.717], [8.113, 7.711, 23.201], [6.362, 5.045, 24.306], [1.226, 8.813, 19.281], [6.003, 4.506, 19.553], [7.862, 8.841, 19.34], [6.304, 2.037, 18.98], [4.571, 8.369, 18.879], [1.117, 3.898, 24.727], [2.865, 6.299, 22.72], [4.617, 1.09, 24.68], [8.266, -0.123, 20.59], [8.115, 6.337, 24.671], [4.578, 3.122, 19.116], [6.577, 6.21, 20.574], [9.865, 3.574, 22.912], [4.614, 7.709, 23.203], [1.116, 2.46, 23.2], [9.865, 5.046, 24.301], [9.735, 7.979, 19.007], [6.472, 0.912, 20.628], [8.62, 4.695, 17.654], [4.613, 2.459, 23.204], [6.362, 1.051, 22.72], [4.07, 3.458, 17.21], [8.035, 9.992, 17.595], [9.076, 0.607, 17.437], [9.066, 6.968, 15.49], [1.542, 3.47, 17.211], [2.812, 4.08, 15.11], [4.873, 8.04, 15.473], [2.839, 3.164, 16.294], [10.012, 0.431, 18.675], [9.755, 3.55, 15.733], [4.609, 8.705, 16.858], [8.935, 2.123, 14.248], [5.488, 9.816, 12.584], [0.329, 6.273, 17.085], [7.704, 6.815, 13.369], [9.771, 7.861, 12.802], [1.564, 10.136, 15.416], [2.666, 10.273, 12.646], [0.048, 6.688, 15.606], [2.752, 1.706, 15.91], [2.618, 6.05, 13.666], [1.045, 7.763, 15.172], [6.264, 8.232, 14.974], [8.433, 2.014, 17.504]]}, "run_times": ["melt and quench of 2 cells with the learned potential PET-MAD, 64 runs (168 atoms): 2,144 to 7,727 s each on 4 vCPUs (AMD EPYC, Intel Xeon).", "r²SCAN relaxation, 127 runs (168 atoms): 392 to 2,006 s each on 16 vCPUs (AMD EPYC, Intel Xeon).", "HSE06 single point, 4 runs (168 atoms): 931 to 1,715 s each on 16 vCPUs (AMD EPYC, Intel Xeon)."]}